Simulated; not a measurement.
{"material": "amorphous SiO₂/largely crystalline HfO₂ with an oxide layer of 75% Ge and 25% Be", "family": "dipole layers between amorphous silica and largely crystalline hafnia", "design": {"dopant": "Ge", "codopant": "Be", "share": 25}, "added_cations_1e14_per_cm2": {"Be": 1.81, "Ge": 5.44}, "method": "Learned potentials made this structure. NEP89 quenched the two films, and PET-MAD relaxed them, and then, with every mass set to 25 u, melted the middle of the stack at 5000 K, held it at 3200 K for 4.5 ps, cooled it to 1400 K in 9 ps and then to 100 K, and relaxed it. r²SCAN in our DFT code at 500 eV (PAW, Γ point, dipole correction) then relaxed it for up to 12 steps, towards 0.12 eV/Å. Atoms tagged 0 stayed where the potentials put them, and those tagged 2 moved as one body. The undoped stacks' and crystalline oxides' values were calculated beforehand in our DFT code, with the same PAW files. A threshold shift is the vacuum step of a blank, which is the same stack with a layer of HfO₂, less this stack's.", "check_against_measurements": {"summary": "This method missed its check against measured shifts twice. At first, against the stack with no layer, only three of La, Al, Y, Mg and Sc had the right sign, where four were asked. The blank was brought in after that, and Ti, Ta, Sr and three lanthanides were tried, the last with Y standing in for them in the melt. Differences between layers were then 0.32 V off (root mean square), where 0.25 was allowed and predicting no change gives 0.44. Against the blank, ten of the 11 shifts were too negative, and two of the three measured as positive weren't reproduced. The most negative shift was about twice the largest reported for it, and for the four new elements with negative measured shifts, differences were no better than predicting none. So the check supports a large change's direction, and not its size. Most measured doses are unknown, and two values are inferred from abstracts. The other elements, and the gap, thickness and energy, are unchecked.", "properties": {"threshold shift": {"bar": "missed, with differences between layers 0.32 V off, where 0.25 was allowed and predicting no change gives 0.44, and two of three measured positive shifts not reproduced", "least_change_taken_as_resolved": "0.75 V"}}}, "limits": "There is no silicon channel, gate metal or fixed charge, and the layer was put at the interface by hand. The potentials have no explicit long-range electrostatics. PET-MAD's energies favour large dipoles more than r²SCAN's do, so it probably exaggerates differences between layers. The slab's free faces can set its gap. The melt's height is fixed by an assumed volume for each oxide, which the added thickness mostly repeats.", "zero_of_the_shifts": "The blank only adds HfO₂ to HfO₂, which should shift nothing, yet its vacuum step lies 0.26 ± 0.05 V from that of the stack with no layer, for an unknown cause. So the zero of these shifts is unsure by about that much, and those from the blank were mostly more negative than the measured ones. This layer's mean shift is negative from the blank and positive from the stack with no layer, so the calculation doesn't show which way it moves a threshold.", "cells": 125, "threshold_shift_V": {"mean": -0.013, "standard_error": 0.083}, "added_thickness_angstrom": {"mean": 2.292, "standard_error": 0.023}, "slab_gap_r2SCAN_plus_HSE06_opening_eV": {"mean": 4.822, "standard_error": 0.055}, "energy_per_cation_from_crystalline_oxide_eV": {"mean": 0.428, "standard_error": 0.029}, "single_cells_shifts_V": [2.15, 0.02, 0.08, -0.46, 0.48, 2.63, -0.51, -1.51, 0.35, 0.51, -0.23, 0.93, -0.07, 1.32, -0.27, 2.05, -1.6, -0.4, 0.98, 0.94, -0.4, -0.64, 0.08, -0.51, -0.06, 0.65, 0.16, -1.47, 0.4, -0.56, -0.19, -0.16, -0.34, 1.76, -0.17, 0.14, 0.17, -2.33, -0.4, 0.09, 0.73, 0.53, 0.13, 0.16, 0.55, 0.06, 0.39, -1.59, 0.38, -0.33, 0.58, 0.15, 0.08, 0.36, 0.76, -0.86, 0.46, 1.71, -0.03, -0.14, -0.44, -0.56, -0.86, -0.49, 0.18, 0.93, -1.08, -0.16, -0.3, 0.6, 0.95, 0.12, 0.08, -0.7, 1.32, -1.07, -0.03, -0.98, 2.43, -0.86, -1.18, 0.75, -0.1, -2.36, -0.1, 0.14, 0.93, 0.04, -0.26, 0.57, 0.04, -0.17, 0.02, -0.77, 0.67, -0.46, -2.92, 0.47, 0.87, 1.13, 1.99, -0.03, -0.12, -0.51, 0.92, -0.68, -1.41, -0.34, -0.63, -0.6, -0.27, -0.32, -0.8, -0.2, -2.74, -0.48, 0.94, -0.6, 0.07, 0.83, -1.23, 0.14, 0.03, 0.8, -0.45], "report": "Means over 125 cells, each ± its standard error. Learned potentials melted, quenched and relaxed them, and r²SCAN relaxed their middles further.\nLeft out: 3 because the gap was under 0.2 eV.\nThreshold shift from the blank: −0.01 ± 0.08 V. Single cells scatter by 0.93 V, with quartiles of −0.48, −0.03 and +0.51 V.\nThat is a dipole of −0.00 ± 0.03 D for each added cation, counted positive where the hafnia's side is positive.\nFrom the stack with no layer, the shift would be +0.26 ± 0.08 V. The check against measurements didn't settle which zero is better. The two zeros give opposite signs here.\nFormal ionic charges on the same atoms, with no electronic screening, would give −0.44 ± 0.25 V from the blank.\nIn 4 of the cells, HSE06 at fixed atoms moves the shift by −0.01 ± 0.02 V. That isn't included.\nNo measured shift was compared for Be.\nNo measured shift was compared for Ge.\nBe: effective coordination number 3.1, with Be–O bonds of 1.57 Å. Of its oxygens, 36% also bind Si and 57% Hf. Its depths have a standard deviation of 2.3 Å.\nGe: effective coordination number 4.1, with Ge–O bonds of 1.77 Å. Of its oxygens, 29% also bind Si and 58% Hf. Its depths have a standard deviation of 1.9 Å.\nAgainst the stack with no layer, Si–O–Si bridges change by −1.5 ± 0.2 a cell, and oxygens on just one Si by +3.0 ± 0.4. Against the blank, whose HfO₂ itself opens about two bridges, they change by +0.6 ± 0.2 and −1.1 ± 0.4.\nThickness added to the stack with no layer: +2.29 ± 0.02 Å. The melt was held 2.17 Å taller, by an assumed 29.9 Å³ for each added cation with its oxygen, so this thickness mostly repeats an input.\nGap of the whole slab: 4.82 ± 0.05 eV, against 5.09 in the blank. It is r²SCAN's mean of 3.69 eV, plus the 1.13 eV that HSE06 adds in 4 of the cells.\nIn r²SCAN the highest filled state lies 95% on O, with 37% in the two unmelted outer layers. In r²SCAN the lowest empty state lies 53% on O, 25% on Hf, 18% on Ge, with 22% in the two unmelted outer layers. A state's shares are as our DFT code divides it among the atoms, and another division would give other shares.\nEnergy to take in a cation from BeO (space group 186, relaxed in r²SCAN in VASP) and GeO₂ (space group 136, relaxed in r²SCAN in VASP): +0.43 ± 0.03 eV. It includes what the fast quench leaves in the glass.\nr²SCAN's root mean square force on the melted atoms was 0.18 eV/Å before it relaxed them. The largest force left in a cell has a median of 0.10 eV/Å, and is at most 1.11.", "run_times": ["melt and quench of 2 cells with the learned potential PET-MAD, 64 runs (166 atoms): 2,776 to 7,722 s each on 4 vCPUs (AMD EPYC, Intel Xeon).", "r²SCAN relaxation in our DFT code, 128 runs (166 atoms): 108 to 814 s each on 16 vCPUs (AMD EPYC, Intel Xeon).", "HSE06 single point in our DFT code, 4 runs (166 atoms): 473 to 689 s each on 16 vCPUs (AMD EPYC)."]}